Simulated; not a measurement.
{"fragment": "SiH3N(C(CH3)(NCH3))(CH3)", "formula": "SiC4H12N2", "face": "Ru(0001)", "about": "Part of a network of reactions for the thermal atomic layer deposition of Ru on itself. The slab was cut from the crystal at rev-vdW-DF2's lattice (a = 2.711, c = 4.276 Å), and is 6.4 Å thick, with its lowest 50% of atoms held. In rev-vdW-DF2's tests of this slab with Cl, CO and an adatom, a finer k-mesh than the energies' moved an energy of adsorption by up to 0.01 eV (0.5%), a wider cell (where the site was the same) by 0.01 eV (0.6%), and more held layers by 0.07 eV (3.3%), where the percentages are of those energies' mean size.", "method": "Plane-wave PAW DFT. rev-vdW-DF2 made the structures and vibrations, from starts that learned potentials proposed, and r²SCAN+rVV10, optB88-vdW and RPBE are single points on those structures. optB88-vdW is close kin to rev-vdW-DF2, so their agreement shows little, and RPBE has no dispersion, so it binds large fragments too weakly. A star marks what is adsorbed. Each fragment is alone in its cell on a clean face, where a film that grows is crowded and rough. Energies are electronic, with no zero-point energy unless they say so. The slab is Ru64, with its lowest 32 atoms held, in a cell of 1.02 nm² by 27.5 Å, with a dipole correction. Its k-mesh is 2×2 shifted for structures and 3×3 shifted for energies, which are extrapolated from a Gaussian smearing of 0.2 eV. Each energy had a search for lower electronic states. rev-vdW-DF2's also tested for a magnet, and the other methods have spin only where it found one. Free molecules and solids were relaxed in rev-vdW-DF2 too, in cells and meshes of their own, and each method has one cutoff for them and the slab. Atoms count as bonded within 1.22 times the sum of their covalent radii plus 0.1 Å, and hollows of different stacking aren't told apart. Wavenumbers are with the slab held still, so by the reduced mass the stretch of a bond to one of its atoms is too low, by up to about half where that atom is much the lighter.", "search": "The learned potential PET-MAD relaxed 112 starts, which were made by bringing the free molecule down onto the face, and as that could put its centre on the slab, 72 more that were docked. It then tried 96 changes to the lowest. Another learned potential relaxed 144 more starts. DFT relaxed 3 of the proposed structures.", "known_errors": ["Against 9 binding energies of H, O and small molecules on Ru, Rh and Ir, derived from measurements, the mean absolute error was 0.33 eV (29% of the mean size) in rev-vdW-DF2, 0.49 (43%) in r²SCAN+rVV10, 0.33 (29%) in optB88-vdW and 0.29 (25%) in RPBE. In rev-vdW-DF2, all of them were too strong. RPBE's error is mostly that of NH₃ and two alkanes, which it binds too weakly or not at all. In rev-vdW-DF2, 7 differences between them of over 0.2 eV (0.61 on average) were 25% off, and 100% had the right sign. So rev-vdW-DF2 missed our pass mark (0.2 eV and 25%, with differences under 50% off and 85% right in sign). Trends between faces are barely tested. No measured case had a halogen, a precursor or a large ligand, or was on Mo or a compound.", "A random 75 early fragments were searched again, about three times as hard and from another seed. In rev-vdW-DF2 that found a state over 0.1 eV lower (3% of a mean formation energy) in 6 of them, by at most 0.8 eV. The larger ones among them had had about 50 to 65 starts on PET-MAD, where later ones have 112."], "first_starts_that_became_something_else_on_PET-MAD": {"SiH2N(C(CH3)(NCH3))(CH3)* + H*": 34, "[CH3][N]1[SiH]2[N]([CH3])[C]12[CH3]* + 2 H*": 19, "cyclo[C(CH3)N(CH3)SiH2N(CH3)]* + H*": 6, "cyclo[C(CH3)N(CH3)SiH3N(CH3)]*": 4, "others": 5}, "outcome": "No minimum was found in which it stays whole. In rev-vdW-DF2 the lowest of its starts relaxed to SiH2N(C(CH3)(NCH3))(CH3)* + H*.", "run_times": ["a search for a fragment's poses with the learned potential PET-MAD (83 atoms): 1,157 s on 16 vCPUs (Intel Xeon).", "relaxations with a learned potential, and not DFT (83 atoms): 35 s on one shared H100.", "rev-vdW-DF2 relaxation of a slab, 4 runs (64 to 83 atoms): 29 to 747 s each on 16 vCPUs (AMD EPYC, Intel Xeon).", "rev-vdW-DF2 single point on a slab, with a search for lower electronic states, 2 runs (64 atoms): 17 to 258 s each on 16 vCPUs (AMD EPYC).", "r²SCAN+rVV10 single point on a slab, with a search for lower electronic states (64 atoms): 195 s on 16 vCPUs (AMD EPYC).", "optB88-vdW single point on a slab, with a search for lower electronic states (64 atoms): 38 s on 16 vCPUs (AMD EPYC).", "RPBE single point on a slab, with a search for lower electronic states (64 atoms): 31 s on 16 vCPUs (AMD EPYC)."]}